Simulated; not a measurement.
{"formula": "Ag3SeS", "space_group": "P-1", "property": "relaxed structure and formation energy", "method": {"name": "r²SCAN", "program": "dft", "known_error": "On compounds other than oxides and halides in our tests, it missed measured formation enthalpies by 0.06 eV per atom and volumes by 1.6% on average. Its competing phases and elements may have used any of our builds. Put on one zero, their energies agreed within 0.13 meV per atom in nine of ten, but about one magnetic run in fifty ended in another state."}, "notes": ["The hull is built from a list of measured and predicted phases of these elements, in the same method. Most of those were relaxed by a learned potential and then loosely by DFT, which in a few left the potential's cell as it was.", "In our tests the cohesive energies of 22 transition metals missed by 0.4 eV per atom on average, and a compound carries its elements' errors in proportion.", "The states at the Fermi level are averaged over about 0.1 eV.", "A label such as Ag1 counts that element's sites, in the structure's order.", "The formation energy is relative to fcc Ag, trigonal Se and orthorhombic S₈.", "Our list of phases has no other structure of this formula, so none was compared."], "values": {"formation_energy_eV_per_atom": -0.07, "energy_above_hull_meV_per_atom": 50, "cohesive_energy_eV_per_atom": 2.89, "band_gap_eV": 0.0, "states_at_fermi_level_per_eV_per_atom": 0.21, "unenhanced_sommerfeld_coefficient_mJ_per_K2_per_mol_of_atoms": 0.49, "density_g_per_cm3": 6.65, "volume_Å3_per_atom": 21.72, "magnetic_order": "none", "dimensions_of_bonding": 3, "is_polar": false, "nearest_neighbours_Å": {"Ag–S": 2.39, "Ag–Se": 2.49}, "neighbours": {"Ag1": "3 S (1 at 2.63, 1 at 2.66 and 1 at 2.95 Å), 2 Se at 2.63 and 2.64 Å and 1 Ag at 3.18 Å", "Ag2": "1 S at 2.39 Å, 1 Se at 2.49 Å (S–Ag–Se 175°) and 3 Ag (1 at 3.12, 1 at 3.18 and 1 at 3.20 Å)", "Ag3": "2 S at 2.61 and 2.63 Å, 3 Se (1 at 2.63, 1 at 2.64 and 1 at 3.31 Å) and 2 Ag at 3.12 and 3.20 Å", "Se": "6 Ag (5 at 2.49 to 2.64 and 1 at 3.31 Å)", "S": "6 Ag at 2.39 to 2.95 Å"}, "lowest_mixture_of_other_formulas": [{"formula": "Ag2Se", "space_group": "P2_12_12_1", "share_of_atoms": 0.6, "formation_energy_eV_per_atom": -0.132, "structure_is_from": "the Materials Project"}, {"formula": "AgS2", "space_group": "Pa-3", "share_of_atoms": 0.2, "formation_energy_eV_per_atom": -0.08, "structure_is_by_analogy": true}, {"formula": "Ag2S", "space_group": "Cmcm", "share_of_atoms": 0.2, "formation_energy_eV_per_atom": -0.125, "structure_is_from": "the Materials Project"}], "energy_above_that_mixture_meV_per_atom": 50}, "structure": {"cell": {"a": 5.241, "b": 5.271, "c": 8.223, "alpha": 96.81, "beta": 105.49, "gamma": 90.26}, "sites": [["Ag", "2i", 0.0606, 0.3088, 0.1739], ["Ag", "2i", 0.2616, 0.7425, 0.4868], ["Ag", "2i", 0.4229, 0.1802, 0.7889], ["Se", "2i", 0.4249, 0.6801, 0.7927], ["S", "2i", 0.0699, 0.816, 0.1992]], "relaxed_in": "r²SCAN", "before_relaxation": {"source": "a calculated one from the Alexandria database", "space_group": "P-1", "cell": {"a": 5.267, "b": 5.291, "c": 8.45, "alpha": 92.7, "beta": 105.94, "gamma": 90.29}, "sites": [["Ag", "2i", 0.0639, 0.2787, 0.1708], ["Ag", "2i", 0.2619, 0.7581, 0.4911], ["Ag", "2i", 0.4133, 0.2171, 0.7796], ["Se", "2i", 0.4215, 0.7178, 0.7965], ["S", "2i", 0.0752, 0.7817, 0.1996]]}}, "notes_on_the_results": {"notes": ["DFT reaches this structure both by itself and after a learned potential has taken the relaxation's first steps. No distortion of lower symmetry was looked for, except any that an order of spins or orbitals brings, so the crystal may be unstable against one.", "Through its 2 Se and 3 S, Ag1 shares edges with 8 Ag, and corners with 9 Ag (Ag–S/Se–Ag 78 to 171°). Through its 1 Se and 1 S, Ag2 shares corners with 10 Ag (Ag–Se/S–Ag 75 to 159°). Through its 3 Se and 2 S, Ag3 shares edges with 8 Ag, and corners with 9 Ag (Ag–Se/S–Ag 75 to 179°).", "No lower state came from starting with parallel spins."]}, "run_times": {"relaxation_and_ground_state": ["The learned potential PET-MAD, first guess at the structure, which DFT may not use (10 atoms): 16 s on 4 vCPUs (AMD EPYC).", "r²SCAN single point, 2 runs (10 atoms, spin-polarised): 17 s (36 k-points) and 21 s (48 k-points) on 4 vCPUs (Intel Xeon).", "r²SCAN single point, 3 runs (10 atoms, 168 k-points, light settings): from 11 s to 22 s (spin-polarised) on 16 vCPUs, summing to 44 s.", "r²SCAN relaxation, 6 runs (10 atoms): from 7 s (72 k-points, 6 steps) to 41 s (196 k-points, 6 steps) on 16 vCPUs, summing to 2.3 min.", "r²SCAN single point with band energies (10 atoms, 240 k-points, bands at 588 k-points): 18 s on 16 vCPUs (AMD EPYC).", "Together these used 57 vCPU-minutes."]}}